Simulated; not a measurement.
{"formula": "Y2WO6", "space_group": "P2_12_12_1", "property": "Bader charges", "method": {"name": "r²SCAN, with Bader's analysis of the density", "program": "our DFT code", "known_error": "In our tests on over 100 crystals, our DFT code's and VASP's mean charges of an element differed by 0.01 e in the median, and by about 0.3 e at most, in perchlorates, where our DFT code's match a calculation with all the electrons."}, "notes": ["Sites are numbered by element in the order of the structure's list, and are given only where an element's atoms differ by 0.05 e or more.", "A Bader charge is not an oxidation state: in a salt it's usually smaller, and in an alloy it also counts how the atoms share the space.", "Our own script averages the atoms' charges, and gives any maximum of the density on a bond between two like atoms of a non-metal or metalloid to those atoms.", "The values leave out spin–orbit coupling.", "The remaining notes are on the crystal's structure and ground state.", "A real form can lie above another if it is made at high pressure or temperature. DFT can also misrank two forms, as r²SCAN puts rutile above anatase, and hcp Co above bcc.", "In a wide-gap oxide of Ti, V, Nb, Ta, Mo or W, the gap in r²SCAN is typically 0 to 15% below the measured edge of absorption, by our tests."], "structure": {"cell": {"a": 5.22, "b": 9.049, "c": 9.905}, "sites": [["Y", "4a", 0.0196, 0.103, 0.4656], ["Y", "4a", 0.0369, 0.2195, 0.8719], ["W", "4a", 0.0392, 0.495, 0.3471], ["O", "4a", 0.0827, 0.8439, 0.0307], ["O", "4a", 0.1749, 0.9528, 0.2965], ["O", "4a", 0.1831, 0.6374, 0.8194], ["O", "4a", 0.1932, 0.6392, 0.2365], ["O", "4a", 0.2307, 0.1129, 0.0679], ["O", "4a", 0.2525, 0.4102, 0.9936]], "relaxed_in": "r²SCAN", "starting_structure": "a measured one from the Crystallography Open Database"}, "values": {"mean_charges_e": {"Y": 2.29, "W": 3.14, "O": -1.29}, "charges_of_unlike_sites_e": {"O1": -1.3, "O2": -1.23, "O3": -1.27, "O4": -1.25, "O5": -1.33, "O6": -1.35}, "mean_basin_volumes_Å3": {"Y": 12.4, "W": 8.6, "O": 13.9}}, "ground_state": {"method": "r²SCAN", "program": "our DFT code", "energy_above_hull_meV_per_atom": 16, "magnetic_order": "none"}, "notes_on_the_results": {"notes": ["The remaining notes are on the crystal's structure and ground state.", "The crystal lies 16 meV per atom above another structure of this formula, one from the Materials Project in space group P2/c."]}, "run_times": {"this_property": ["Our DFT code, r²SCAN single point with Bader charges (36 atoms, 90 k-points): 31 s on 16 vCPUs (AMD EPYC)."]}}